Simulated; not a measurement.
{"formula": "MoC4O4F6", "space_group": "P-1", "property": "orbital make-up of the electronic states", "method": {"name": "r²SCAN+U+rVV10 (U = 2.7 eV on Mo), with Löwdin's projections of the states", "program": "our DFT code", "known_error": "In our tests on eleven compounds of Cr to Ni, VASP's U, which acts on other orbitals than our DFT code's, gave the d states 1 to 9 points more of the valence edge, in one made the lowest empty state another band's, and moved the d states' centre up by up to 0.4 eV and the anion's p down by up to 0.6 in the five where those were compared, while another choice of orbitals often changes a share by 10 to 60% of itself."}, "notes": ["Our DFT code projects the states on free atoms' orbitals, made orthogonal by Löwdin's method, and our own script averages over energy, so counts and shares are approximate.", "A shell's centre is the mean energy of the middle 80% of its filled states, over all its element's atoms, and its marks are the means around their 10% and 90% points. Its count includes its share of the bonds, so a formally empty shell has one too.", "Energies are from the valence-band top, and states are counted down to −12 eV. A shell may have gaps between its marks, so its centre is a mean and needn't be a level. Weight in a distant band can pull a mark far out, and the centre too.", "The U lowers the filled states of the shell that it acts on and raises the empty ones, so these figures depend on its size.", "The shares of the highest filled and the lowest empty state are means over any states that are degenerate with them. Those within 0.3 eV can differ, since a flatter band nearby can outweigh that state.", "The rest of the states lies in shells that aren't named, such as most elements' outer s, or in no orbital, as between the atoms. Most metals' empty p shells aren't projected on, so their neighbours' counts and shares take in part of that weight.", "The remaining notes are on the crystal's structure and ground state.", "r²SCAN+U+rVV10 can choose the wrong magnetic order, or give one to a crystal that really has none."], "caution": "Some of these results are doubtful; see the notes after them.", "structure": {"cell": {"a": 5.689, "b": 7.86, "c": 8.693, "alpha": 85.79, "beta": 83.55, "gamma": 79.98}, "sites": [["Mo", "2i", 0.1737, 0.076, 0.4498], ["C", "2i", 0.0344, 0.8498, 0.2287], ["C", "2i", 0.0403, 0.7701, 0.071], ["C", "2i", 0.3031, 0.7342, 0.6278], ["C", "2i", 0.4825, 0.5956, 0.7084], ["O", "2i", 0.0872, 0.7201, 0.6426], ["O", "2i", 0.1266, 0.1886, 0.6702], ["O", "2i", 0.1892, 0.9422, 0.2417], ["O", "2i", 0.398, 0.8554, 0.5557], ["F", "2i", 0.1379, 0.6024, 0.0817], ["F", "2i", 0.1734, 0.8482, 0.9593], ["F", "2i", 0.1794, 0.2171, 0.9717], ["F", "2i", 0.3416, 0.4764, 0.3964], ["F", "2i", 0.3804, 0.4713, 0.7838], ["F", "2i", 0.413, 0.3259, 0.1925]], "relaxed_in": "r²SCAN+U+rVV10 (U = 2.7 eV on Mo)", "starting_structure": "a measured one from the Crystallography Open Database"}, "values": {"filled_shells": {"Mo 4d": {"electrons_per_atom": 4.4, "centre_eV": -1.4, "lower_mark_eV": -6.0, "upper_mark_eV": -0.2}, "C 2p": {"electrons_per_atom": 1.5, "centre_eV": -7.85, "lower_mark_eV": -10.6, "upper_mark_eV": -3.9}, "O 2p": {"electrons_per_atom": 4.6, "centre_eV": -4.7, "lower_mark_eV": -8.3, "upper_mark_eV": -2.2}, "F 2p": {"electrons_per_atom": 5.2, "centre_eV": -6.12, "lower_mark_eV": -9.8, "upper_mark_eV": -4.2}}, "shares_within_0.3_eV_of_the_valence_band_top_percent": {"Mo 4d": 72, "O 2p": 14, "C 2p": 1, "the rest": 13}, "shares_within_0.3_eV_of_the_conduction_band_bottom_percent": {"C 2p": 46, "O 2p": 30, "Mo 4d": 14, "F 2p": 5, "the rest": 5}, "shares_of_the_highest_filled_state_percent": {"Mo 4d": 69, "O 2p": 18, "C 2p": 1, "the rest": 11}, "shares_of_the_lowest_empty_state_percent": {"C 2p": 39, "Mo 4d": 26, "O 2p": 26, "F 2p": 4, "the rest": 4}}, "ground_state": {"method": "r²SCAN+U+rVV10", "program": "our DFT code", "energy_above_hull_meV_per_atom": 277, "magnetic_order": "antiferromagnetic"}, "notes_on_the_results": {"notes": ["What a shell has below the lowest energy that is counted, as in the 2s bands of N, O and F, is left out, so its count can be short. That limit may run through a band here, so the marks and centres of C 2p may depend on it.", "The remaining notes are on the crystal's structure and ground state.", "Its volume ends 6% smaller than in the measured structure from which it began. The calculation leaves out thermal and zero-point expansion.", "The gap in r²SCAN+U+rVV10 may be too narrow, but a U on Mo or W can also open a gap in a crystal that is really a metal.", "A U works against bonds between atoms of Mo or W, and favours moments in their place: in our tests with r²SCAN, it removed the pairs of MoO₂'s measured structure, and took the real La₂Mo₂O₇ from 9 to 67 meV per atom above the hull. This crystal has such bonds, so its energy above the hull is probably too high. Here such atoms have moments and lie near enough to bond, so those moments, the structure and any gap may be false."]}, "run_times": {"this_property": ["Our DFT code, r²SCAN+U+rVV10 single point with density of states (60 atoms, 36 k-points, 294-point k-mesh for the density of states, spin-polarised): 8.7 min on 16 vCPUs (AMD EPYC)."]}}